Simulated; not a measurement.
{"formula": "Ca6In5Sn", "space_group": "Cmmm", "property": "optical response and colour of a metal", "method": {"name": "r²SCAN", "program": "dft", "known_error": "In our tests on 21 metals, its reflectance near 633 nm missed the measured one by 4 percentage points in the median, but by 19 to 28 in copper, TiN and AuAl₂, and in an earlier test by 38 in VN."}, "notes": ["The spectrum is that of independent particles, without local fields or spin–orbit coupling. The free electrons' damping isn't calculated, but taken as 0.1 eV. The transitions between bands are smeared by 0.1 eV, and their lifetimes, which would smooth peaks and dips, are left out.", "A reflectance is a flat surface's at normal incidence, and the colour is that of its mirror reflection in daylight. They and ε are means over polarisations. The film is free-standing and has that mean ε, and the sunlight is AM1.5G. The sphere is far smaller than the wavelength, and a value for a range is a mean over photon energy. The dip is the lowest clear local minimum from 390 to 750 nm, and its place is only rough.", "The lowest plasmon is taken as the first energy at which ε₁ rises through zero with an ε₂ under 2, or under 5 if that zero is sharp. The strongest peak of energy loss can lie far higher. Over 8 eV ε₁ often grazes zero, so the plasmon can be many eV wide, and another zero could have counted. Its energy hasn't been tested against measurement."], "values": {"unscreened_plasma_energy_of_free_electrons_eV": 5.17, "polarisation_of_plasmon_and_onset": "none, as they are those of the mean ε", "lowest_plasmon_eV": 11.38, "interband_onset_eV": null, "reflectance_percent": {"450 nm": 55, "550 nm": 59, "633 nm": 68, "650 nm": 69}, "permittivity_at_633_nm": {"ε1": -11, "ε2": 11}, "dip_in_reflectance": {"wavelength_nm": 480, "reflectance_percent": 50}, "interband_ε2": {"0.5 eV": 39, "0.75 eV": 25, "1 eV": 22, "1.25 eV": 23, "1.5 eV": 20, "2 eV": 10, "3 eV": 8.8, "5 eV": 5.3}, "plasmonic_quality_−ε1/ε2_at_633_nm": 0.94, "colour_CIELAB": {"L*": 82, "a*": 6, "b*": 5, "C*": 8}, "sunlight_absorbed_by_an_opaque_piece_percent": 33, "daylight_through_a_10_nm_film_percent": 38, "width_of_hyperbolic_range_eV": 0.0, "absorption_of_a_small_sphere_in_water_um2_per_um3": {"400 to 700 nm": 24, "700 to 1350 nm": 5.3}, "mean_interband_ε2_from_800_to_2500_nm": 24}, "structure": {"cell": {"a": 5.446, "b": 16.396, "c": 7.591}, "sites": [["Ca", "4k", 0, 0, 0.2543], ["Ca", "8n", 0, 0.3359, 0.2496], ["In", "2b", 0.5, 0, 0], ["In", "4i", 0, 0.1681, 0], ["In", "4j", 0, 0.1747, 0.5], ["Sn", "2c", 0.5, 0, 0.5]], "relaxed_in": "r²SCAN", "starting_structure": "a calculated one from the Alexandria database"}, "ground_state": {"method": "r²SCAN", "program": "dft", "energy_above_hull_meV_per_atom": 36, "magnetic_order": "none"}, "notes_on_the_results": {"notes": ["The free electrons' plasma energy is 5.17 eV (5.1 along a, 5.1 along b and 5.2 along c). With the transitions between bands, the lowest plasmon lies at 11.38 eV, where the mean ε₁ rises through zero and ε₂, with the free electrons' part, is 0.29.", "Up to 8 eV, the mean ε₂ of the transitions between bands has a local peak of 5.5 at 5.1 eV. It is already over 1 at 0.3 eV, the lowest energy that is looked at, so no onset is given. A clear window, in which it stays under 1 just above the plasmon, is looked for only where the plasmon lies under 5 eV.", "At 633 nm, depending on the polarisation, it reflects 67% along a, 68% along b and 70% along c, a contrast of 3 points.", "Between 0.5 and 5 eV, a small sphere of it in water absorbs with its most prominent peak at 4.56 eV, where its cross-section for each volume is 104 μm² per μm³ and ε is −2.0 + 3.9i for the polarisation that absorbs most. The sphere's plasmon needs ε₁ near −3.5 and a small ε₂."]}, "run_times": {"this_property": ["r²SCAN single point with independent-particle optics (12 atoms, 200 k-points, 100-point k-mesh for the optics, 195 bands, k·p interpolation between the k-points): 2.3 min on 4 vCPUs (AMD EPYC)."]}}